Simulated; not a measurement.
{"material": "amorphous Nd₀.₈B₀.₂O₁.₂₉N₀.₁₄ on Ge", "family": "amorphous insulators on silicon, germanium and other cubic channels", "design": {"channel": "Ge", "host": "Nd", "guest": "B", "share": 0.2, "nitrogen": 0.1}, "what": "one periodic stack of amorphous Nd₀.₈B₀.₂O₁.₂₉N₀.₁₄ and Ge(001), with two interfaces", "formula": "Nd40B10Ge88N8O79", "method": "A stack is periodic, with two abrupt interfaces on Ge(001), and has no native oxide, interlayer, hydrogen or fixed charge. The insulator has just enough extra anions to take the electrons of the faces' cut bonds. The insulator was melted and quenched between the faces by the learned potential PET-MAD, with every mass set to 25 u, under restraints that keep the channel whole, its back bonds free of anions, the anions apart and the film unpolarised. Then r²SCAN relaxed it for up to about eight steps at one k-point, with the channel's inner planes held, and lined up the two sides by the potentials at their atoms. The insulator's edges are medians over 6 cells of the glass alone, which PET-MAD quenched and r²SCAN relaxed. They are from PBE0 with 1/ε∞ of exact exchange, in one snapshot of PET-MAD's zero-point and 300 K vibrations. The channel's edges are HSE06's at r²SCAN's lattice, with the valence edge raised as spin–orbit coupling raises r²SCAN's. The code is our DFT code, but for the channel's lattice and spin–orbit shift and the glass's ε∞, which are VASP's.", "check_against_measurements": {"summary": "This method failed its check, against internal photoemission from one group on 12 channels and photoemission from seven groups on silicon. Between channels, a change in the insulator's conduction edge over the channel's valence edge was 0.68 eV off (root mean square), where 0.5 was allowed and predicting no change gives 0.70. A change of insulator was 0.69 eV off for electrons, against 0.64, and 0.87 for holes, against 0.92. Without silica, both were about twice as far off as predicting no change. Against internal photoemission, the conduction edges of insulators other than silica lay 0.5 eV too low on silicon, on average, and 0.5 eV too high on germanium. Barriers for holes were 0.7 eV too high on average, and Al₂O₃'s and HfO₂'s on silicon 0.9 to 2.3 eV too high. Nine of the alloy channels weren't compared, SiGe among them. The channel's gap, which the barrier for electrons subtracts, is unchecked, as are the density, the permittivity and the bonds.", "properties": {}}, "known_limit": "Where our DFT code holds a lanthanide's 4f shell in the core, it uses pslibrary's PAW files with an added f projector. That projector was set by agreement with VASP, so a repeat in VASP isn't wholly independent.", "caveats": ["The potential feels no long-range field, and it sets where the ions near the interface end up, and so the interface's dipole. Melting eight pairs again in r²SCAN moved their mean barriers by up to 0.7 eV, and the standard errors leave that out.", "A stack has a gap if r²SCAN gives it over 0.3 eV at its one k-point. The others are averaged in, and the mean is unsound if they are the majority.", "The learned potential treated Nd as La. DFT has Nd with its 4f shell in the core, so the edges leave out any 4f levels.", "By our own rule, a cell is partly crystallised if its cations' strongest Bragg peak is over half a perfect crystal's. Glassy ones have 0.15 to 0.4 of it, and some lie between.", "The hybrid's gaps of these glasses can miss those of real films by about 2 eV either way. Silica's is 9.9 eV against a measured 8.9 (Afanas'ev and Stesmans, 2000)."], "this_stack": {"electron_barrier_ev": 1.964, "hole_barrier_ev": 2.086, "r2scan_gap_at_one_k_point_ev": 0.35}, "mean_of_all_stacks": {"electron_barrier_ev": null, "hole_barrier_ev": null, "percent_with_a_gap": 40.0}, "partly_crystallised": false, "strongest_bragg_peak_of_the_cations": 0.236, "mean_atom_of_the_channel_faces": {"bonds_to_insulator_anions": 2.0, "bonds_to_insulator_cations": 0.0, "bonds_along_the_face": 0.0, "share_with_under_four_bonds": 0.062}, "largest_force_left_ev_angstrom": 0.462, "quench_ps": 13.8, "structure_from_learned_potential": {"lattice_angstrom": [[11.361, 0.0, 0.0], [0.0, 11.361, 0.0], [0.0, 0.0, 33.676]], "sites_fractional": [["Ge", 0.0229, 0.0139, 0.4206], ["Ge", 0.236, 0.2162, 0.424], ["Ge", 0.0326, 0.4989, 0.4179], ["Ge", 0.2433, 0.7276, 0.418], ["Ge", 0.5163, 0.0304, 0.4255], ["Ge", 0.7318, 0.2433, 0.4231], ["Ge", 0.5183, 0.504, 0.422], ["Ge", 0.74, 0.7119, 0.4293], ["Ge", 0.1375, 0.356, 0.3775], ["Ge", 0.3766, 0.1218, 0.3783], ["Ge", 0.1284, 0.8729, 0.3788], ["Ge", 0.3833, 0.6171, 0.3786], ["Ge", 0.6274, 0.3736, 0.3776], ["Ge", 0.8755, 0.1259, 0.3823], ["Ge", 0.6321, 0.8726, 0.3876], ["Ge", 0.8791, 0.6158, 0.3817], ["Ge", 0.9952, 0.2482, 0.3375], ["Ge", 0.2519, 0.997, 0.3369], ["Ge", 0.998, 0.7488, 0.3387], ["Ge", 0.2524, 0.4965, 0.3373], ["Ge", 0.4987, 0.2507, 0.3372], ["Ge", 0.7511, 0.9979, 0.3406], ["Ge", 0.5044, 0.7539, 0.34], ["Ge", 0.7519, 0.4996, 0.3375], ["Ge", 0.125, 0.125, 0.2952], ["Ge", 0.375, 0.375, 0.2952], ["Ge", 0.125, 0.625, 0.2952], ["Ge", 0.375, 0.875, 0.2952], ["Ge", 0.625, 0.125, 0.2952], ["Ge", 0.875, 0.375, 0.2952], ["Ge", 0.625, 0.625, 0.2952], ["Ge", 0.875, 0.875, 0.2952], ["Ge", 0.0, 0.0, 0.253], ["Ge", 0.25, 0.25, 0.253], ["Ge", 0.0, 0.5, 0.253], ["Ge", 0.25, 0.75, 0.253], ["Ge", 0.5, 0.0, 0.253], ["Ge", 0.75, 0.25, 0.253], ["Ge", 0.5, 0.5, 0.253], ["Ge", 0.75, 0.75, 0.253], ["Ge", 0.125, 0.375, 0.2109], ["Ge", 0.375, 0.125, 0.2109], ["Ge", 0.125, 0.875, 0.2109], ["Ge", 0.375, 0.625, 0.2109], ["Ge", 0.625, 0.375, 0.2109], ["Ge", 0.875, 0.125, 0.2109], ["Ge", 0.625, 0.875, 0.2109], ["Ge", 0.875, 0.625, 0.2109], ["Ge", 0.0, 0.25, 0.1687], ["Ge", 0.25, 0.0, 0.1687], ["Ge", 0.0, 0.75, 0.1687], ["Ge", 0.25, 0.5, 0.1687], ["Ge", 0.5, 0.25, 0.1687], ["Ge", 0.75, 0.0, 0.1687], ["Ge", 0.5, 0.75, 0.1687], ["Ge", 0.75, 0.5, 0.1687], ["Ge", 0.125, 0.125, 0.1265], ["Ge", 0.375, 0.375, 0.1265], ["Ge", 0.125, 0.625, 0.1265], ["Ge", 0.375, 0.875, 0.1265], ["Ge", 0.625, 0.125, 0.1265], ["Ge", 0.875, 0.375, 0.1265], ["Ge", 0.625, 0.625, 0.1265], ["Ge", 0.875, 0.875, 0.1265], ["Ge", 0.0051, 0.992, 0.082], ["Ge", 0.2487, 0.2536, 0.0857], ["Ge", 0.9956, 0.5082, 0.0816], ["Ge", 0.2563, 0.7447, 0.0822], ["Ge", 0.5022, 0.9945, 0.0852], ["Ge", 0.7585, 0.2421, 0.0811], ["Ge", 0.5019, 0.4992, 0.0833], ["Ge", 0.7446, 0.7609, 0.0834], ["Ge", 0.1292, 0.3793, 0.0427], ["Ge", 0.3832, 0.1326, 0.0469], ["Ge", 0.1368, 0.871, 0.038], ["Ge", 0.3747, 0.615, 0.0379], ["Ge", 0.6403, 0.384, 0.0414], ["Ge", 0.8783, 0.102, 0.0358], ["Ge", 0.6396, 0.9014, 0.0386], ["Ge", 0.8857, 0.6575, 0.0396], ["Ge", 0.0268, 0.2324, 0.0024], ["Ge", 0.2427, 0.0342, 0.0032], ["Ge", 0.0131, 0.7735, 0.9863], ["Ge", 0.2715, 0.4613, 0.9945], ["Ge", 0.4948, 0.2687, 0.0049], ["Ge", 0.8404, 0.9794, 0.9714], ["Ge", 0.5241, 0.7404, 0.0056], ["Ge", 0.7413, 0.5459, 0.0012], ["Nd", 0.2722, 0.3467, 0.5817], ["Nd", 0.9713, 0.6513, 0.6957], ["B", 0.5805, 0.1471, 0.8598], ["O", 0.0457, 0.7913, 0.8071], ["Nd", 0.2268, 0.884, 0.7805], ["O", 0.7782, 0.6465, 0.7232], ["O", 0.4708, 0.3039, 0.5569], ["O", 0.4048, 0.4427, 0.7082], ["O", 0.3121, 0.0664, 0.8085], ["O", 0.2578, 0.8157, 0.9274], ["N", 0.2471, 0.4341, 0.8152], ["O", 0.5077, 0.9057, 0.6274], ["Nd", 0.9883, 0.3089, 0.728], ["B", 0.3402, 0.8588, 0.9516], ["Nd", 0.266, 0.9306, 0.5065], ["B", 0.2191, 0.5094, 0.8429], ["Nd", 0.7884, 0.7118, 0.9203], ["O", 0.4619, 0.4267, 0.4619], ["O", 0.3003, 0.7582, 0.4649], ["O", 0.1218, 0.8281, 0.7111], ["Nd", 0.5687, 0.5674, 0.7029], ["O", 0.0351, 0.667, 0.9485], ["Nd", 0.1157, 0.0303, 0.5975], ["O", 0.3548, 0.7079, 0.7576], ["Nd", 0.7495, 0.303, 0.9432], ["O", 0.7177, 0.364, 0.8825], ["O", 0.7385, 0.1112, 0.6453], ["O", 0.0297, 0.5104, 0.7429], ["Nd", 0.5096, 0.0715, 0.7743], ["O", 0.2614, 0.5608, 0.572], ["O", 0.0827, 0.2597, 0.5767], ["O", 0.7857, 0.4615, 0.8007], ["Nd", 0.3101, 0.008, 0.8739], ["O", 0.7824, 0.3245, 0.4631], ["B", 0.4517, 0.7333, 0.7805], ["Nd", 0.1717, 0.5654, 0.5052], ["O", 0.646, 0.6685, 0.8747], ["O", 0.7899, 0.7183, 0.4798], ["O", 0.445, 0.0101, 0.4714], ["O", 0.808, 0.509, 0.9538], ["O", 0.6305, 0.6461, 0.9791], ["O", 0.0012, 0.5295, 0.547], ["O", 0.8145, 0.1038, 0.94], ["Nd", 0.3027, 0.8784, 0.6766], ["O", 0.2822, 0.0727, 0.6421], ["O", 0.5944, 0.2144, 0.8261], ["O", 0.9803, 0.2107, 0.7875], ["O", 0.5235, 0.8293, 0.7701], ["O", 0.1866, 0.5842, 0.8696], ["Nd", 0.0956, 0.2123, 0.5093], ["O", 0.1404, 0.1329, 0.9779], ["O", 0.4774, 0.1544, 0.8826], ["O", 0.0949, 0.9913, 0.8603], ["O", 0.6391, 0.4567, 0.6541], ["B", 0.8555, 0.1488, 0.6473], ["Nd", 0.0833, 0.791, 0.8805], ["O", 0.9413, 0.9309, 0.4542], ["N", 0.962, 0.8904, 0.9523], ["O", 0.4836, 0.6724, 0.8143], ["O", 0.1355, 0.615, 0.4324], ["O", 0.6121, 0.4618, 0.7625], ["N", 0.6604, 0.0531, 0.8717], ["O", 0.2218, 0.2013, 0.885], ["O", 0.7315, 0.8897, 0.5498], ["O", 0.4416, 0.7943, 0.9606], ["Nd", 0.722, 0.8388, 0.7328], ["O", 0.9717, 0.2982, 0.9576], ["O", 0.5633, 0.2087, 0.9608], ["O", 0.3478, 0.0008, 0.7268], ["O", 0.0132, 0.4499, 0.4674], ["Nd", 0.6493, 0.2691, 0.6821], ["Nd", 0.9345, 0.8597, 0.5169], ["Nd", 0.5957, 0.4452, 0.586], ["Nd", 0.4259, 0.2493, 0.4947], ["O", 0.2421, 0.3594, 0.5145], ["O", 0.8715, 0.0896, 0.8604], ["Nd", 0.7884, 0.9203, 0.6142], ["Nd", 0.5919, 0.7876, 0.5169], ["Nd", 0.3865, 0.7133, 0.5928], ["O", 0.4739, 0.2411, 0.6403], ["N", 0.1362, 0.1033, 0.4446], ["O", 0.715, 0.0007, 0.7773], ["N", 0.3881, 0.361, 0.9815], ["B", 0.1942, 0.498, 0.6589], ["O", 0.9321, 0.6357, 0.8725], ["O", 0.8089, 0.8964, 0.8725], ["O", 0.621, 0.6105, 0.444], ["O", 0.0522, 0.9894, 0.7488], ["O", 0.7194, 0.8861, 0.9561], ["O", 0.4182, 0.8487, 0.5442], ["O", 0.9461, 0.5764, 0.635], ["Nd", 0.9345, 0.3981, 0.6011], ["O", 0.9377, 0.0756, 0.6314], ["O", 0.6105, 0.1526, 0.4421], ["Nd", 0.5681, 0.0078, 0.9357], ["Nd", 0.6309, 0.8401, 0.8358], ["O", 0.7781, 0.3441, 0.7417], ["Nd", 0.1702, 0.2341, 0.8133], ["O", 0.4812, 0.8849, 0.8854], ["B", 0.03, 0.9014, 0.722], ["O", 0.5173, 0.1924, 0.7254], ["O", 0.1152, 0.7577, 0.5265], ["Nd", 0.9218, 0.9641, 0.8035], ["N", 0.7724, 0.4064, 0.5606], ["B", 0.78, 0.0157, 0.8715], ["Nd", 0.3671, 0.3265, 0.912], ["O", 0.2115, 0.4662, 0.9454], ["Nd", 0.4395, 0.0905, 0.5946], ["O", 0.9184, 0.8719, 0.7094], ["B", 0.5528, 0.8191, 0.6511], ["O", 0.1919, 0.2954, 0.7425], ["O", 0.6683, 0.8129, 0.6622], ["O", 0.2731, 0.8162, 0.8449], ["O", 0.0594, 0.0201, 0.5308], ["O", 0.991, 0.3114, 0.8706], ["Nd", 0.5948, 0.4888, 0.8401], ["O", 0.9629, 0.8537, 0.5916], ["O", 0.7982, 0.7816, 0.7961], ["Nd", 0.3371, 0.2189, 0.6934], ["N", 0.1934, 0.6098, 0.6683], ["Nd", 0.8225, 0.2687, 0.83], ["Nd", 0.0298, 0.1351, 0.9072], ["Nd", 0.0235, 0.4791, 0.9171], ["B", 0.7254, 0.4253, 0.7659], ["Nd", 0.3969, 0.6931, 0.8855], ["O", 0.223, 0.8408, 0.6112], ["O", 0.4429, 0.4899, 0.8831], ["O", 0.56, 0.6429, 0.5613], ["Nd", 0.0805, 0.6864, 0.5951], ["N", 0.2949, 0.1149, 0.5453], ["O", 0.1886, 0.3857, 0.6512], ["O", 0.4733, 0.7325, 0.6633], ["Nd", 0.9197, 0.6276, 0.8021], ["Nd", 0.2562, 0.506, 0.7448], ["O", 0.3384, 0.9802, 0.9614], ["O", 0.8799, 0.2577, 0.6637], ["Nd", 0.8301, 0.4876, 0.5023]]}, "structure_after_r2scan": {"lattice_angstrom": [[11.361, 0.0, 0.0], [0.0, 11.361, 0.0], [0.0, 0.0, 33.676]], "sites_fractional": [["Ge", 0.0209, 0.018, 0.4242], ["Ge", 0.2382, 0.218, 0.4304], ["Ge", 0.0393, 0.4982, 0.4213], ["Ge", 0.2421, 0.7315, 0.4209], ["Ge", 0.5135, 0.0406, 0.4286], ["Ge", 0.7309, 0.2502, 0.4255], ["Ge", 0.516, 0.5064, 0.4245], ["Ge", 0.7379, 0.7137, 0.4322], ["Ge", 0.1414, 0.3538, 0.3794], ["Ge", 0.3736, 0.1269, 0.3796], ["Ge", 0.1265, 0.8752, 0.3801], ["Ge", 0.3813, 0.6203, 0.3796], ["Ge", 0.6248, 0.3761, 0.378], ["Ge", 0.8748, 0.1299, 0.3831], ["Ge", 0.6304, 0.8771, 0.3901], ["Ge", 0.8805, 0.6149, 0.3844], ["Ge", 0.9974, 0.2506, 0.3385], ["Ge", 0.2523, 0.9985, 0.3382], ["Ge", 0.9979, 0.7488, 0.3398], ["Ge", 0.2516, 0.4964, 0.3383], ["Ge", 0.4978, 0.2505, 0.3375], ["Ge", 0.7508, 0.9993, 0.3415], ["Ge", 0.5051, 0.7554, 0.3411], ["Ge", 0.7528, 0.5009, 0.3385], ["Ge", 0.125, 0.125, 0.2952], ["Ge", 0.375, 0.375, 0.2952], ["Ge", 0.125, 0.625, 0.2952], ["Ge", 0.375, 0.875, 0.2952], ["Ge", 0.625, 0.125, 0.2952], ["Ge", 0.875, 0.375, 0.2952], ["Ge", 0.625, 0.625, 0.2952], ["Ge", 0.875, 0.875, 0.2952], ["Ge", 0.0, 0.0, 0.253], ["Ge", 0.25, 0.25, 0.253], ["Ge", 0.0, 0.5, 0.253], ["Ge", 0.25, 0.75, 0.253], ["Ge", 0.5, 0.0, 0.253], ["Ge", 0.75, 0.25, 0.253], ["Ge", 0.5, 0.5, 0.253], ["Ge", 0.75, 0.75, 0.253], ["Ge", 0.125, 0.375, 0.2109], ["Ge", 0.375, 0.125, 0.2109], ["Ge", 0.125, 0.875, 0.2109], ["Ge", 0.375, 0.625, 0.2109], ["Ge", 0.625, 0.375, 0.2109], ["Ge", 0.875, 0.125, 0.2109], ["Ge", 0.625, 0.875, 0.2109], ["Ge", 0.875, 0.625, 0.2109], ["Ge", 0.0, 0.25, 0.1687], ["Ge", 0.25, 0.0, 0.1687], ["Ge", 0.0, 0.75, 0.1687], ["Ge", 0.25, 0.5, 0.1687], ["Ge", 0.5, 0.25, 0.1687], ["Ge", 0.75, 0.0, 0.1687], ["Ge", 0.5, 0.75, 0.1687], ["Ge", 0.75, 0.5, 0.1687], ["Ge", 0.125, 0.125, 0.1265], ["Ge", 0.375, 0.375, 0.1265], ["Ge", 0.125, 0.625, 0.1265], ["Ge", 0.375, 0.875, 0.1265], ["Ge", 0.625, 0.125, 0.1265], ["Ge", 0.875, 0.375, 0.1265], ["Ge", 0.625, 0.625, 0.1265], ["Ge", 0.875, 0.875, 0.1265], ["Ge", 0.0017, 0.995, 0.0825], ["Ge", 0.2517, 0.2512, 0.0853], ["Ge", 1.0, 0.5028, 0.0823], ["Ge", 0.2558, 0.7445, 0.0813], ["Ge", 0.5014, 0.9948, 0.0844], ["Ge", 0.7547, 0.2442, 0.081], ["Ge", 0.4983, 0.5026, 0.0832], ["Ge", 0.7454, 0.7562, 0.0842], ["Ge", 0.1323, 0.3749, 0.0417], ["Ge", 0.3831, 0.1322, 0.0437], ["Ge", 0.1301, 0.8714, 0.0385], ["Ge", 0.3718, 0.6129, 0.0346], ["Ge", 0.6325, 0.3846, 0.0415], ["Ge", 0.8706, 0.1014, 0.0357], ["Ge", 0.6444, 0.8988, 0.0398], ["Ge", 0.8815, 0.6435, 0.0414], ["Ge", 0.0191, 0.2326, 0.0033], ["Ge", 0.2331, 0.0343, 0.0017], ["Ge", 0.0008, 0.7621, 0.9915], ["Ge", 0.274, 0.4466, 0.9906], ["Ge", 0.4973, 0.2701, 0.0016], ["Ge", 0.8319, 0.9784, 0.9712], ["Ge", 0.5248, 0.745, 0.006], ["Ge", 0.7376, 0.5398, 1.0], ["Nd", 0.274, 0.3671, 0.5863], ["Nd", 0.9514, 0.6766, 0.6966], ["B", 0.5626, 0.1539, 0.8633], ["O", 0.0256, 0.7931, 0.8136], ["Nd", 0.2053, 0.8858, 0.7827], ["O", 0.7526, 0.6562, 0.7128], ["O", 0.4685, 0.3213, 0.5613], ["O", 0.3928, 0.4487, 0.7114], ["O", 0.2869, 0.0686, 0.8065], ["O", 0.2559, 0.7951, 0.9315], ["N", 0.2001, 0.4459, 0.811], ["O", 0.474, 0.9125, 0.6306], ["Nd", 0.9464, 0.3482, 0.7295], ["B", 0.3353, 0.8563, 0.9518], ["Nd", 0.257, 0.9398, 0.5086], ["B", 0.1882, 0.5182, 0.8409], ["Nd", 0.7665, 0.7241, 0.9215], ["O", 0.4616, 0.4312, 0.4648], ["O", 0.2961, 0.7677, 0.4674], ["O", 0.0919, 0.851, 0.7124], ["Nd", 0.5539, 0.5642, 0.7008], ["O", 0.0434, 0.656, 0.9564], ["Nd", 0.094, 0.0371, 0.6007], ["O", 0.3252, 0.7157, 0.7607], ["Nd", 0.7518, 0.2965, 0.9327], ["O", 0.6768, 0.373, 0.8771], ["O", 0.723, 0.1406, 0.6418], ["O", 0.0024, 0.5403, 0.7437], ["Nd", 0.4833, 0.0661, 0.7728], ["O", 0.2628, 0.5825, 0.5745], ["O", 0.0845, 0.2692, 0.5818], ["O", 0.7773, 0.4563, 0.7968], ["Nd", 0.2919, 0.0226, 0.8719], ["O", 0.7842, 0.3376, 0.4632], ["B", 0.4267, 0.7431, 0.7809], ["Nd", 0.1716, 0.5724, 0.5087], ["O", 0.6183, 0.6847, 0.8781], ["O", 0.7828, 0.7235, 0.4833], ["O", 0.4412, 0.0192, 0.4739], ["O", 0.798, 0.5046, 0.952], ["O", 0.6356, 0.653, 0.9799], ["O", 0.0097, 0.5387, 0.5494], ["O", 0.844, 0.1043, 0.9407], ["Nd", 0.277, 0.8673, 0.6783], ["O", 0.2523, 0.0674, 0.6449], ["O", 0.5626, 0.1903, 0.8246], ["O", 0.9535, 0.2515, 0.7873], ["O", 0.4989, 0.837, 0.7688], ["O", 0.1684, 0.5872, 0.8708], ["Nd", 0.1081, 0.2198, 0.5159], ["O", 0.1271, 0.1311, 0.9772], ["O", 0.4597, 0.1643, 0.8871], ["O", 0.0934, 0.9857, 0.8808], ["O", 0.6036, 0.4574, 0.6481], ["B", 0.841, 0.1737, 0.6469], ["Nd", 0.0786, 0.7898, 0.887], ["O", 0.9378, 0.9323, 0.4563], ["N", 0.9326, 0.8618, 0.9563], ["O", 0.4626, 0.6904, 0.8157], ["O", 0.1392, 0.6163, 0.4357], ["O", 0.5955, 0.5077, 0.768], ["N", 0.6627, 0.0964, 0.8821], ["O", 0.1974, 0.2219, 0.8753], ["O", 0.7282, 0.9069, 0.5505], ["O", 0.4468, 0.8111, 0.9614], ["Nd", 0.6939, 0.831, 0.7343], ["O", 0.9665, 0.3082, 0.9607], ["O", 0.5914, 0.1995, 0.9661], ["O", 0.3196, 0.0005, 0.7274], ["O", 0.023, 0.4502, 0.4711], ["Nd", 0.6084, 0.2755, 0.6774], ["Nd", 0.9287, 0.8725, 0.52], ["Nd", 0.5993, 0.4661, 0.5808], ["Nd", 0.4187, 0.2599, 0.5007], ["O", 0.2463, 0.3757, 0.5193], ["O", 0.8663, 0.0876, 0.8555], ["Nd", 0.776, 0.9472, 0.6143], ["Nd", 0.589, 0.8053, 0.5186], ["Nd", 0.3866, 0.7337, 0.5936], ["O", 0.427, 0.2425, 0.642], ["N", 0.1356, 0.1029, 0.4487], ["O", 0.6865, 0.9853, 0.7842], ["N", 0.3908, 0.3508, 0.973], ["B", 0.1804, 0.5416, 0.658], ["O", 0.9152, 0.6422, 0.8793], ["O", 0.7769, 0.909, 0.8723], ["O", 0.6177, 0.6142, 0.4452], ["O", 0.0376, 0.998, 0.7599], ["O", 0.7, 0.906, 0.9545], ["O", 0.4134, 0.8687, 0.5459], ["O", 0.9486, 0.5931, 0.6367], ["Nd", 0.94, 0.4146, 0.6028], ["O", 0.9209, 0.0925, 0.6333], ["O", 0.6115, 0.1587, 0.445], ["Nd", 0.5445, 0.0164, 0.9357], ["Nd", 0.6086, 0.8472, 0.8345], ["O", 0.7266, 0.378, 0.7323], ["Nd", 0.1487, 0.2413, 0.8028], ["O", 0.4669, 0.9053, 0.8817], ["B", 0.0073, 0.9179, 0.731], ["O", 0.4935, 0.1874, 0.7237], ["O", 0.1024, 0.7673, 0.5273], ["Nd", 0.8844, 0.9419, 0.8046], ["N", 0.7803, 0.4215, 0.5607], ["B", 0.7681, 0.0324, 0.8727], ["Nd", 0.3448, 0.3413, 0.9025], ["O", 0.2019, 0.4517, 0.9434], ["Nd", 0.4066, 0.0884, 0.5987], ["O", 0.8908, 0.8852, 0.7259], ["B", 0.5386, 0.8436, 0.6559], ["O", 0.1598, 0.3083, 0.7362], ["O", 0.6534, 0.868, 0.665], ["O", 0.2552, 0.8268, 0.847], ["O", 0.0563, 0.0259, 0.5334], ["O", 0.9251, 0.3218, 0.8809], ["Nd", 0.5873, 0.5168, 0.8401], ["O", 0.952, 0.8692, 0.5956], ["O", 0.7729, 0.7592, 0.7985], ["Nd", 0.3072, 0.1988, 0.6961], ["N", 0.1904, 0.6458, 0.6747], ["Nd", 0.7903, 0.2684, 0.8312], ["Nd", 0.0197, 0.1541, 0.9061], ["Nd", 0.0076, 0.487, 0.9216], ["B", 0.6994, 0.4485, 0.7641], ["Nd", 0.3839, 0.7046, 0.8824], ["O", 0.215, 0.8481, 0.6105], ["O", 0.4197, 0.5027, 0.8751], ["O", 0.5581, 0.6631, 0.5622], ["Nd", 0.0747, 0.7016, 0.5945], ["N", 0.2861, 0.1286, 0.5443], ["O", 0.165, 0.436, 0.6447], ["O", 0.4776, 0.7465, 0.6708], ["Nd", 0.9128, 0.624, 0.8091], ["Nd", 0.2358, 0.5141, 0.7416], ["O", 0.3208, 0.9798, 0.9581], ["O", 0.8702, 0.2795, 0.6642], ["Nd", 0.8421, 0.4968, 0.5035]]}, "definitions": "The barrier for holes is the channel's valence edge less the insulator's, and that for electrons is the insulator's conduction edge less the channel's. By our own rule, the glass's valence edge passes over one filled level for every 20 anions, which in oxides usually puts it 0.2 to 0.7 eV under the highest, and with nitrogen can put it further. Its conduction edge passes over up to as many empty levels that are spread over fewer than ten atoms.", "notes_on_the_results": {"why_null": "Most of this design's stacks have no gap, so charge can cross their interfaces and pin the line-up. The mean barriers are left null, as are those of each stack with no gap."}, "run_times": ["r²SCAN and HSE06 on the channel's crystal in our DFT code (8 atoms): 44 s on 16 vCPUs (Intel Xeon).", "melt, quench and vibrations of the glass with PET-MAD, 6 runs (97 atoms): 2,103 to 2,164 s each on 4 vCPUs (AMD EPYC).", "r²SCAN relaxation of the glass in our DFT code, 6 runs (97 atoms): 288 to 795 s each on 16 vCPUs (AMD EPYC).", "levels of the glass in our DFT code, once with HSE06 and twice with dielectric-dependent PBE0, 6 runs (97 atoms): 206 to 403 s each on 16 vCPUs (AMD EPYC, Intel Xeon).", "melt and quench of the insulator on the channel with PET-MAD, 10 runs (225 atoms): 506 to 1,384 s each on 16 vCPUs (AMD EPYC, Intel Xeon).", "r²SCAN relaxation of the stack in our DFT code, 10 runs (225 atoms): 424 to 738 s each on 16 vCPUs (AMD EPYC)."]}